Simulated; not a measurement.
{"formula": "AgZn2GaO4", "space_group": "I-42m", "property": "point defect", "of": {"defect": "Ni on Zn's site"}, "method": {"name": "DD-RSH-CAM supercell at one k-point, with the atoms held where r²SCAN left them after a search in PBEsol, and corrected for its size", "program": "VASP 6.6.1, with our DFT code for the band gap and the permittivities, and pydefect 0.10.1 for the correction", "known_error": "Only four levels of V to Ni in semiconductors were checked, which were 0.5 eV from measured ones on average and up to 1.2."}, "notes": ["Charges from +2 to −2 were calculated, in a supercell of 64 atoms whose images lie 9.7 Å apart. There, at one mean-value k-point, away from Γ, VASP relaxed 26 defect structures with PBEsol, and then, with r²SCAN, the best at each charge that the defect held. A relaxation stops, often at its first step in the second functional, once it is predicted to gain under 4 meV more in the first or 8 meV in the second, and that gain is counted. One that runs out of steps may have up to 50 meV left. The size correction (after Kumagai and Oba) uses a static permittivity of 9.4 to 10.9 by axis.", "An electron that might trap itself beside it wasn't sought. Only the nearest neighbours are listed, so longer bonds may be left out.", "In our tests on nine oxides of Zn, Cd or main-group metals, DD-RSH-CAM's gap was always wider than the measured one, by 0.7 eV on average. So this gap may be too wide, and levels may lie nearer one edge or both than is given.", "The remaining notes are on the crystal's structure and ground state.", "r²SCAN puts Cu's and Ag's filled d levels too high, so such a compound's gap is typically 0.8 to 1.5 eV too narrow, and can close."], "caution": "Some of these results are doubtful; see the notes after them.", "values": {"host_band_gap_eV": 2.71, "stable_charges": [1, 0], "further_charges_may_be_stable": true, "transition_levels": [{"charges": "+1/0", "above_valence_band_eV": 0.61, "below_conduction_band_eV": 2.11}]}, "structure": {"cell": {"a": 4.84, "c": 8.588}, "sites": [["Ag", "2a", 0, 0, 0], ["Zn", "4d", 0, 0.5, 0.25], ["Ga", "2b", 0, 0, 0.5], ["O", "8i", 0.2091, 0.2091, 0.3637]], "relaxed_in": "r²SCAN", "starting_structure": "a calculated one from the Alexandria database"}, "ground_state": {"method": "r²SCAN", "program": "our DFT code", "energy_above_hull_meV_per_atom": 79, "magnetic_order": "none"}, "notes_on_the_results": {"notes": ["VASP then ran DD-RSH-CAM on five of the defect's structures and on the perfect cell, with the atoms held. Those are the states that were stable in r²SCAN or might become so, with any other spin that lay lowest in PBEsol but that neither of the two could hold, and the hybrid hasn't tested any other charge. The valence-band top is the perfect cell's highest level, moved by r²SCAN's step from its k-point to the true top, and the gap of 2.7 eV is DD-RSH-CAM's by our DFT code. DD-RSH-CAM's share of exact exchange falls from 100% at short range to 20% at long range, which is the inverse of the crystal's electronic permittivity, and is half way between at 0.3 Å.", "As the Fermi level rises through the gap, the defect's charge goes from +1 to 0. (+1/0) lies 0.61 eV above the valence-band top and 2.11 eV below the conduction-band bottom. No negative state was found to be stable in the gap.", "Counting from the valence-band top, the study from r²SCAN's energies, in HSE06's gap of 1.6 eV, has (+1/0) at 0.86 eV. That puts (+1/0) 0.79 eV below HSE06's conduction-band bottom.", "At a charge of 0, with two unpaired electrons and 94% of the atoms' spin on one Ni, it has 4 O at 1.99 Å, where Zn had 4 O at 1.99 Å. At a charge of +1, with three unpaired electrons and 77% of the atoms' spin on one Ni, it has 4 O at 1.91 Å, where Zn had 4 O at 1.99 Å.", "In DD-RSH-CAM some of the charge is in a band at a charge of −2, so that state is left out.", "At a charge of +1, DD-RSH-CAM leaves a force of 1.2 eV/Å, net of any in the perfect cell, on an atom, so that state might gain up to some tenths of an eV by relaxing.", "Where Ni has a partly filled d or f shell, its levels are less sure, since its structures and spins come from semilocal functionals, and a hybrid too can misplace such a shell. At a charge of +2 a state with four unpaired electrons lay lowest in PBEsol, but had some of its charge in a band. So the one that was kept, with no unpaired electrons, may be an excited state, and that charge more stable than it seems.", "These further numbers aren't settled. Another state at a charge of +2 isn't counted, since a carrier is held only weakly or loosely, and a distortion that wasn't calculated might trap it. If it is counted, then by DD-RSH-CAM's own states, at +2, +1, 0 and −2, (+2/+1) lies 0.10 eV above the valence-band top. The energy of so spread a hole depends on the cell. At its one k-point, the perfect crystal's highest filled level lies 0.04 eV below the valence-band top, and the hole gains up to 0.39 eV by exchange with itself."]}, "run_times": {"this_property": ["Our DFT code, r²SCAN DFPT permittivity and Born charges with their ground state (8 atoms, 432 k-points, 12×12×12 k-mesh for the density and further k-points of its own for the field's response): 97 s on 16 vCPUs (AMD EPYC).", "Our DFT code, RPA@r²SCAN dielectric matrix at one q-point with its ground state (8 atoms, 9 k-points, 903 empty bands, 150 eV screening cutoff): 13 s on 16 vCPUs (AMD EPYC).", "Our DFT code, DD-RSH-CAM single point (8 atoms, 6×6×6 k-mesh): 39 s on 16 vCPUs (AMD EPYC).", "Our DFT code, r²SCAN single point (8 atoms, 5×5×5 k-mesh): 4 s on 4 vCPUs (AMD EPYC 9R45).", "Our DFT code, HSE06 single point (8 atoms, 6×6×6 k-mesh): 22 s on 16 vCPUs (AMD EPYC).", "Our DFT code, r²SCAN single point with band energies (8 atoms, 6×6×6 k-mesh, bands at 4 k-points): 7 s on 4 vCPUs (AMD EPYC).", "Our DFT code, r²SCAN DFPT Γ-point phonons, permittivity and Born charges with their ground state (8 atoms, 432 k-points, 12×12×12 k-mesh for the density and further k-points of its own for the field's response): 2.1 min on 16 vCPUs (AMD EPYC).", "pydefect, finite-size charge corrections, 30 runs: 2 to 3 s each on 4 vCPUs, summing to 61 s.", "Its runs, timed or not, include those on the perfect crystal, and the semilocal search for the defect's structures."]}}